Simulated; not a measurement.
{"step": "Al(CH3CH(CH2)CH3)2* + TaF5* → Al(CH3CH(CH2)CH3)2F* + TaF4*", "abbreviations": {"CH3CH(CH2)CH3": "isobutyl, C4H9"}, "face": "Al₃Ta(110)", "about": "Part of a network of reactions for the thermal atomic layer deposition of Al3Ta on itself. The slab was cut from the crystal at rev-vdW-DF2's lattice (a = 3.846, c = 8.550 Å), and is 8.1 Å thick, with its lowest 57% of atoms held and Al outermost. In rev-vdW-DF2 it had the lowest surface energy of 23 endings of 9 low-index faces that aren't polar, each in its smallest cell, at chemical potentials midway between those of the film's equilibria with its two neighbouring solids. In rev-vdW-DF2's tests of this slab with Cl, CO and an adatom, a finer k-mesh than the energies' moved an energy of adsorption by up to 0.01 eV (0.7%), a wider cell (where the site was the same) by 0.01 eV (0.6%), and more held layers by 0.04 eV (2.3%), where the percentages are of those energies' mean size.", "method": "Plane-wave PAW DFT in our DFT code. rev-vdW-DF2 made the structures and vibrations, from starts that learned potentials proposed, and r²SCAN+rVV10, optB88-vdW and RPBE are single points on those structures. optB88-vdW is close kin to rev-vdW-DF2, so their agreement shows little, and RPBE has no dispersion, so it binds large fragments too weakly. A star marks what is adsorbed. Each fragment is alone in its cell on a clean face, where a film that grows is crowded and rough. Energies are electronic, with no zero-point energy unless they say so. The slab is Al88Ta24, with its lowest 64 atoms held, in a cell of 1.86 nm² by 27.5 Å, with a dipole correction. Its k-mesh is 2×2 shifted for structures and 3×3 shifted for energies, which are extrapolated from a Gaussian smearing of 0.2 eV. Each energy had a search for lower electronic states. rev-vdW-DF2's also tested for a magnet, and the other methods have spin only where it found one. Wavenumbers are with the slab held still, so by the reduced mass the stretch of a bond to one of its atoms is too low, by up to about half where that atom is much the lighter. Reactants and products are each at their lowest found, and apart, from runs that aren't among those timed here. For a metal complex that any cycle doses, a whole silane, H2, O2, O3 and N2O, that is only among the forms in which it lands from the gas. Atoms count as bonded within 1.22 times the sum of their covalent radii plus 0.1 Å, and hollows of different stacking aren't told apart.", "search": "The learned potential PET-MAD began 18 scans and 40 guesses with the bonds half made, and refined the lowest, which it also tried at 24 other places. Another learned potential climbed from 32 copies of the lowest tops. DFT tried 4 of the lowest paths, and a lower one may exist. Moves between sites and conformers are taken to be faster than the step. One calculator jumped between all these structures, which is the likely cause of any warning on its trajectory's energy.", "known_errors": ["Against 15 barriers of small molecules on Ru, Rh, Ir and NiAl, derived from measurements (three are those of functionals that match molecular beams, one of them RPBE), the mean absolute error was 0.41 eV (46% of the mean size) in rev-vdW-DF2, 0.50 (55%) in r²SCAN+rVV10, 0.35 (39%) in optB88-vdW and 0.16 (18%) in RPBE. On average rev-vdW-DF2 put the 7 from the gas 0.56 eV (77%) too low, the 5 splittings on the surface 0.29 eV (31%) too low and the 3 recombinations 0.28 eV (22%) too high. In rev-vdW-DF2, 29 differences between them of over 0.2 eV (0.87 on average) were 58% off, and 86% had the right sign. So rev-vdW-DF2 missed our pass mark (0.2 eV and 25%, with differences under 50% off and 85% right in sign). RPBE met it. Trends between faces are barely tested. No measured case had a halogen, a precursor or a large ligand, or was on Mo or a silicide.", "In all 26 whole reactions that were checked against tabulated enthalpies (of metal halides, carbonyls and RuO₄), all four methods put the way from the gaseous precursor to the film too far uphill, by a mean 1.6 to 1.9 eV a molecule (47% to 57% of the mean size). Their spread doesn't show this error, and how it's shared among the steps is unknown.", "A random 162 steps were searched again on PET-MAD alone, about three times as hard and from another seed. In rev-vdW-DF2 its top was over 0.1 eV lower (about 14% of a typical barrier) in 24, and that much higher in 11. Only 10 of the lower ones were converged saddles that lead to the products, and those were at most 0.5 eV lower.", "As a test of the program alone, VASP made r²SCAN+rVV10 single points on the same structures for 1099 steps of smaller fragments without spin. Its barriers differed from our DFT code's by a mean 0.004 eV (0.6% of their mean size), and by at most 0.03."], "outcome": "The top is a saddle that was converged on DFT's forces, with a negative curvature along its mode. DFT relaxations from its two sides gave the structures before and after it. Those could stop at 0.05 eV/Å, so either may be a shelf and no true minimum.", "top_above_the_reactants_eV": {"rev-vdW-DF2": 0.01, "r²SCAN+rVV10": -0.05, "optB88-vdW": 0.01, "RPBE": 0.05, "range": "0.10 eV, of values near zero (0.06 eV without RPBE)"}, "reaction_energy_eV": {"rev-vdW-DF2": -0.81, "r²SCAN+rVV10": -0.84, "optB88-vdW": -0.78, "RPBE": -0.9, "range": "0.12 eV, 14% of their mean size (0.06 eV without RPBE)", "signs": "agree"}, "rates": {"about": "By transition-state theory, at kT/h over the highest in free energy of the top and the two sides, with no tunnelling, diffusion or count of equivalent paths. Where two fragments meet, a constant is per site, and is to be multiplied by both coverages. The adsorbate's atoms vibrate harmonically on a rigid slab, with imaginary modes and those under 50 cm⁻¹ raised to that, which understates the entropy of what is loosely bound.", "°C": [200, 300, 400], "forward": {"rev-vdW-DF2_zero_point_change_to_the_top_eV": -0.02, "rev-vdW-DF2_prefactor_over_the_top_at_300_°C_per_s": "1.8e+12", "log10_rate_constant_per_s": {"rev-vdW-DF2": [12.3, 12.4, 12.4], "r²SCAN+rVV10": [12.9, 12.8, 12.8], "optB88-vdW": [12.3, 12.3, 12.3], "RPBE": [11.9, 12.0, 12.1], "range": [1.0, 0.8, 0.7], "range_without_RPBE": [0.6, 0.5, 0.5]}}, "backward": {"rev-vdW-DF2_zero_point_change_to_the_top_eV": 0.0, "rev-vdW-DF2_prefactor_over_the_top_at_300_°C_per_s": "3.8e+12", "log10_rate_constant_per_s": {"rev-vdW-DF2": [3.9, 5.5, 6.5], "r²SCAN+rVV10": [4.1, 5.6, 6.6], "optB88-vdW": [4.1, 5.6, 6.6], "RPBE": [2.5, 4.3, 5.5], "range": [1.6, 1.3, 1.1], "range_without_RPBE": [0.2, 0.1, 0.1]}}}, "in_rev-vdW-DF2": {"apart": {"Al(CH3CH(CH2)CH3)2*": "Al to 3 Al and 1 Ta", "TaF5*": "Ta to 4 Al and 1 Ta; F to 1 Al (×4)", "Al(CH3CH(CH2)CH3)2F*": "Al to 2 Al and 1 Ta; C to 1 Al; F to 1 Al", "TaF4*": "Ta to 4 Al and 1 Ta; F to 1 Al (×4)"}, "along_the_path": {"before": {"eV_against_the_top_on_the_structures_mesh": -0.07, "parting_Ta28–F30_Å": 2.22, "forming_Al1–F30_Å": 2.97, "bonded": "Al to 3 Al and 1 Ta; C to 1 Al; Ta to 4 Al and 1 Ta; F to 1 Al (×4)"}, "top": {"eV_against_the_top_on_the_structures_mesh": 0.0, "parting_Ta28–F30_Å": 2.56, "forming_Al1–F30_Å": 2.46, "bonded": "Al to 3 Al and 1 Ta; C to 1 Al; Ta to 4 Al and 1 Ta; F to 1 Al (×4)"}, "after": {"eV_against_the_top_on_the_structures_mesh": -0.32, "parting_Ta28–F30_Å": 3.39, "forming_Al1–F30_Å": 1.86, "bonded": "Al to 2 Al and 1 Ta; C to 1 Al; Ta to 4 Al and 1 Ta; F to 1 Al (×4)"}}, "at_the_top": {"bonds_to_the_slab_Å": {"Al1–Al(s)": [2.65, 2.83, 3.15], "Al1–Ta(s)": [2.75], "C15–Al(s)": [2.23], "Ta28–Ta(s)": [2.7], "Ta28–Al(s)": [2.95, 3.01, 3.02, 3.08], "F29–Al(s)": [1.98], "F30–Al(s)": [1.8], "F32–Al(s)": [1.99], "F33–Al(s)": [1.82]}, "own_bonds_Å": {"Al1–C2": 2.0, "C2–C5": 1.53, "C5–C7": 1.53, "C5–C11": 1.53, "Al1–C15": 2.21, "C15–C18": 1.54, "C18–C20": 1.53, "C18–C24": 1.53, "Ta28–F29": 2.04, "Ta28–F30": 2.56, "Ta28–F31": 1.9, "Ta28–F32": 2.03, "Ta28–F33": 2.16}, "bader_charge_e": -2.53, "bader_charges_e": {"Al1": 1.42, "C2": -0.65, "C5": 0.08, "C7": 0.02, "C11": 0.03, "C15": -0.86, "C18": 0.08, "C20": 0.03, "C24": 0.01, "Ta28": 1.68, "F29": -0.81, "F30": -0.91, "F31": -0.67, "F32": -0.81, "F33": -0.85}, "work_function_eV": {"clean": 4.01, "with_it": 3.81}, "d_band_centre_of_the_bonded_atoms_when_clean_eV": 0.47, "largest_move_of_a_slab_atom_Å": 0.15, "wavenumbers_cm-1": "146i 36 49 59 63 66 70 75 89 90 95 104 119 138 154 160 187 191 199 213 220 235 242 246 253 257 272 274 288 321 350 364 374 382 408 412 430 434 440 454 499 548 588 604 648 798 810 878 893 927 935 942 943 977 994 1047 1062 1134 1147 1160 1173 1176 1180 1254 1274 1276 1288 1344 1346 1357 1362 1368 1389 1416 1425 1431 1436 1443 1444 1447 1450 2617 2738 2869 2889 2898 2900 2902 2928 2930 2944 2961 2974 2990 2992 2997 2998 3002 3003", "structure_Å": "Al1 0.00 0.00 1.51; C2 -1.15 -0.25 3.13; H3 -1.62 0.75 3.21; H4 -0.51 -0.35 4.03; C5 -2.22 -1.33 3.14; H6 -2.69 -1.38 2.11; C7 -1.65 -2.72 3.41; H8 -1.22 -2.76 4.43; H9 -2.42 -3.50 3.34; H10 -0.84 -2.98 2.71; C11 -3.38 -1.01 4.08; H12 -3.85 -0.04 3.83; H13 -4.16 -1.78 4.04; H14 -3.02 -0.94 5.12; C15 1.97 0.57 2.34; H16 2.58 1.48 2.16; H17 1.28 0.98 3.10; C18 2.87 -0.50 3.00; H19 3.69 -0.72 2.28; C20 3.54 0.05 4.26; H21 2.78 0.31 5.02; H22 4.23 -0.69 4.69; H23 4.11 0.97 4.03; C24 2.15 -1.82 3.28; H25 2.86 -2.58 3.64; H26 1.68 -2.22 2.36; H27 1.37 -1.70 4.04; Ta28 0.32 4.87 1.55; F29 -0.13 6.83 1.88; F30 -0.40 2.42 1.71; F31 1.59 3.70 2.33; F32 -1.66 4.62 1.92; F33 2.16 5.97 1.79; Ta(s) -0.34 -0.13 -1.21; Al(s) -0.12 2.35 -0.06; Al(s) -0.61 -2.67 -0.04; Al(s) 2.14 0.67 0.12; Ta(s) 0.20 4.89 -1.15; Al(s) 0.31 7.49 0.07; Al(s) -2.30 4.17 0.09; Al(s) 2.69 5.79 0.05"}}, "notes": ["Whatever has over nine atoms other than H is in a wider cell than the rest. Each energy is taken against its own cell's clean slab.", "In r²SCAN+rVV10 the top lies below the reactants or the products, so the barrier is only the rise to the higher of those."], "run_times": ["a search for a fragment's poses with the learned potential PET-MAD (139 atoms): 1,029 s on 16 vCPUs (AMD EPYC).", "a search for a step's saddles with the learned potential PET-MAD (145 atoms): 2,961 s on 16 vCPUs (AMD EPYC).", "rev-vdW-DF2 search for a saddle and its ends in our DFT code, with the learned potential PET-MAD choosing the steps, 2 runs (145 atoms): 775 to 4,539 s each on 16 vCPUs (AMD EPYC, Intel Xeon).", "rev-vdW-DF2 relaxation of a slab in our DFT code (112 atoms): 74 s on 16 vCPUs (AMD EPYC).", "rev-vdW-DF2 single point on a slab in our DFT code, with a search for lower electronic states, 2 runs (112 atoms): 42 to 577 s each on 16 vCPUs (AMD EPYC).", "r²SCAN+rVV10 single point on a slab in our DFT code, with a search for lower electronic states, 2 runs (112 to 145 atoms): 257 to 824 s each on 16 vCPUs (AMD EPYC, Intel Xeon).", "optB88-vdW single point on a slab in our DFT code, with a search for lower electronic states, 2 runs (112 to 145 atoms): 103 to 173 s each on 16 vCPUs (AMD EPYC, Intel Xeon).", "RPBE single point on a slab in our DFT code, with a search for lower electronic states, 2 runs (112 to 145 atoms): 89 to 160 s each on 16 vCPUs (Intel Xeon).", "searches for saddles and their ends with a learned potential, and not DFT (145 atoms): 53 s on one shared H100.", "a run of our DFT code that needed more memory (145 atoms): 308 s on 16 vCPUs (AMD EPYC).", "rev-vdW-DF2 single point on a slab in our DFT code, with a search for lower electronic states (145 atoms): 501 s on 32 vCPUs (Intel Xeon).", "rev-vdW-DF2 force constants of an adsorbate by finite differences in our DFT code, 6 runs (145 atoms): 828 to 1,545 s each on 16 vCPUs (AMD EPYC, Intel Xeon)."]}